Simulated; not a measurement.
{"material": "amorphous Sn₆₀Zn₃₃Al₇ oxide", "nominal_atomic_percent": {"Al": 2.66, "O": 62.05, "Sn": 22.77, "Zn": 12.52}, "how_its_cells_were_made": "The learned potential PET-MAD-S 1.6 cooled 6 melts of about 100 atoms (starting temperature 3000 to 3600 K) at 66 to 240 K/ps, with its pressure corrected to DFT's, to 45% of their starting temperature, and then to 300 K in a few ps. VASP, in r²SCAN+rVV10 without spin, then relaxed each glass's atoms and volume at 0 K. Springs kept the hot anions from pairing. So fast a quench leaves more disorder than a real glass has, and the composition may really crystallise or unmix.", "cells": 6, "density": {"method": "The volume that VASP's r²SCAN+rVV10 gave after the learned potential's quench.", "known_error": "It was 4% from the measured density (root mean square) in 45 oxide glasses and dense films.", "g_per_cm3": 6.21}, "thermal_conductivity": {"method": "Calculated by the harmonic theory of Allen and Feldman, in r²SCAN+rVV10 without spin, by our plane-wave PAW DFT code. That relaxed each cell's atoms again at its volume, to 0.003 eV/Å, and found its force constants by perturbation theory, at 500 eV and Γ. They were interpolated to 4×4×4 wavevectors, with the long-ranged forces of the Born charges. A mode's diffusivity sums its couplings to the others by the heat flux, and we gave that sum's delta function a Gaussian's standard deviation of 1.1 meV, which is four spacings of the lower half of the modes. The modes have Bose–Einstein statistics, and the structure is frozen at every temperature. Anharmonicity, the long free paths of sound waves, any electrons' heat and a film's interfaces are left out.", "known_error": "It usually reads low, and it failed its check on films. For about 55 bulk oxide glasses at room temperature, it gave a median 0.8 of the measured value, and 0.65 to 1.1 for eight in ten. About a quarter of those were measured as diffusivities, which we multiplied by our own heat capacities. For 19 oxide and nitride films the median was 0.8 too, but that range was 0.5 to 1.6, and it predicted the changes between one laboratory's films no better than assuming none. In–Zn and In–Ga–Zn oxides read 0.45 to 0.75, and no oxide of Hf or Zr could be checked. Other temperatures are nearly unchecked, and the cold values can be much lower still, as Si₃N₄'s was at 100 K.", "numerical_tests": "In tests on three to fourteen oxide cells each, other k-points, a higher cutoff or HSE06 moved the value at 300 K by under 2%. Twice the atoms moved Al₂O₃'s by 2%, and SiO₂'s by −1 ± 8%. VASP's force constants, with our own sum, agreed within 3% in two cells.", "cautions": ["Some of these results are doubtful; see the notes after them."], "at_300_k_w_per_m_k": 0.824, "its_standard_error_over_the_cells": 0.01, "by_cell_at_300_k_w_per_m_k": {"1": 0.842, "2": 0.856, "3": 0.805, "4": 0.823, "5": 0.853, "6": 0.764}, "thermal_diffusivity_at_300_k_mm2_per_s": 0.321, "by_temperature_w_per_m_k": {"100 K": 0.446, "150 K": 0.595, "200 K": 0.699, "250 K": 0.772, "300 K": 0.824, "400 K": 0.887, "500 K": 0.922, "600 K": 0.943}, "notes_on_the_results": {"cautions": ["In cells 3 and 5, the Bragg reflections are near or over our limit for a glass, so there may be some crystalline order.", "In cell 2, some interpolated modes away from Γ are imaginary, and are left out."]}}, "minimum_thermal_conductivity": {"method": "Cahill and Pohl's formula, for comparison, with the speeds of sound from Voigt's averages of VASP's r²SCAN+rVV10 elastic constants. For those a learned potential proposed how the ions follow a strain.", "known_error": "For about 75 oxides and nitrides, the value at 300 K was a median 1.0 times the measured one, and 0.7 to 1.6 for eight in ten. Such cells' Young's moduli average about a fifth under the measured ones, so the speeds are probably a tenth low.", "longitudinal_and_transverse_speeds_km_per_s": [5.35, 2.71], "at_300_k_w_per_m_k": 0.99, "at_high_temperature_w_per_m_k": 1.1}, "thermodynamics": {"method": "Our harmonic sums over the same r²SCAN+rVV10 modes of our DFT code, at constant volume.", "known_error": "They weren't checked against measurements. They leave out anharmonicity, expansion, the glass transition and the configurational entropy.", "heat_capacity_j_per_g_k": {"100 K": 0.174, "150 K": 0.26, "200 K": 0.326, "250 K": 0.376, "300 K": 0.413, "400 K": 0.46, "500 K": 0.486, "600 K": 0.502}, "vibrational_entropy_at_300_k_j_per_k_and_mole_of_atoms": 20.1, "zero_point_energy_mev_per_atom": 67.4}, "vibrations": {"method": "Our sums over the same harmonic r²SCAN+rVV10 modes and Allen–Feldman diffusivities of our DFT code, with the cells pooled. A participation ratio is 1 where all atoms share a mode's energy equally.", "known_error": "They weren't checked against measurements. In four cells of various glasses, VASP's wavenumbers agreed within about 5 cm⁻¹ (root mean square). So small a cell describes the lowest band poorly, and overstates a localised mode's participation ratio.", "columns": ["per cent of the modes", "their mean diffusivity in mm²/s", "per cent of the conductivity at 300 K", "their mean participation ratio at Γ", "per cent of the infrared intensity at Γ, by the Born charges of every cell"], "by_wavenumber_per_cm": {"0 to 50": [1.5, 1.039, 6.3, 0.18, 0.2], "50 to 100": [7.6, 0.492, 15.1, 0.26, 0.9], "100 to 150": [10.7, 0.411, 17.4, 0.31, 1.7], "150 to 200": [9.5, 0.386, 14.2, 0.37, 3.8], "200 to 250": [9.0, 0.336, 11.3, 0.4, 7.2], "250 to 300": [8.0, 0.259, 7.4, 0.39, 7.3], "300 to 350": [6.3, 0.214, 4.6, 0.33, 7.5], "350 to 400": [5.8, 0.191, 3.5, 0.27, 9.9], "400 to 450": [5.8, 0.229, 3.9, 0.27, 11.6], "450 to 500": [6.6, 0.258, 4.6, 0.29, 12.3], "500 to 550": [6.1, 0.244, 3.7, 0.26, 9.9], "550 to 600": [5.7, 0.228, 2.9, 0.24, 9.1], "600 to 650": [5.2, 0.209, 2.2, 0.2, 6.7], "650 to 700": [4.8, 0.177, 1.6, 0.17, 5.0], "700 to 750": [4.2, 0.146, 1.0, 0.14, 4.3], "750 to 800": [2.3, 0.082, 0.3, 0.07, 1.6], "800 to 850": [0.7, 0.029, 0.0, 0.03, 0.9], "850 to 900": [0.2, 0.011, 0.0, 0.02, 0.2]}}, "dielectric_response": {"method": "Perturbation theory in r²SCAN+rVV10 by our DFT code, on a shifted 2×2×2 mesh, with the ions' part from the harmonic modes at Γ. One soft mode can dominate that part in a cell, so these are medians over every cell.", "known_error": "These weren't themselves checked against measurements. In 356 oxide cells both constants were a median 2% above those of a method in VASP, whose static constant erred by about 25% against measured oxides. That one was 1.6 to 1.8 times too high for five of nine films with much La or Zr, and only 0.4 to 0.6 of the four highest measured constants, those of Nb₂O₅, SrTa₂O₆, LaLuO₃ and a bismuth borate.", "electronic_dielectric_constant": 4.18, "static_dielectric_constant": 14.4, "mean_born_charges_e": {"Al": 2.99, "O": -2.06, "Sn": 4.04, "Zn": 2.21}}, "notes_on_the_results": {"remarks": ["1 of the 6 melts showed Bragg peaks at first, and ended amorphous only when cooled again, faster."]}, "run_times": ["r²SCAN+rVV10 relaxation, perturbation theory with a field and Allen–Feldman sums in our DFT code, 6 runs (98 to 100 atoms): 592 to 729 s each on 16 vCPUs (AMD EPYC)."]}